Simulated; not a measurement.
{"formula": "C10H6Br2O2S3", "space_group": "P-1", "property": "refractive index and optical absorption", "method": {"name": "r²SCAN+rVV10 by independent particles, moved to HSE06's gap, without excitons, local fields, phonons or spin–orbit coupling", "program": "dft", "known_error": "In our tests on three crystals of molecules or rare-gas atoms the refractive index was 6 to 9% too high, partly because their relaxed cells are denser than the measured ones."}, "notes": ["Local fields, which are strong in a molecule or a molecular ion, would lower the index most along its bonds, and can halve the birefringence, though they hardly changed a carbonate's.", "The onsets rest on HSE06's gap, which is too narrow in such crystals, and leave out excitons, which lower a real edge and so take back much of that error, or reverse it. In our two tests, that gap lay 0.3 and 0.4 eV above the measured edge of absorption.", "Coordinates of k are in the reciprocal axes of the conventional cell.", "The remaining notes are on the crystal's structure and ground state.", "In a crystal of molecules, the gap in r²SCAN+rVV10 was typically 35 to 45% narrower than by G₀W₀ in our tests."], "structure": {"cell": {"a": 5.749, "b": 10.478, "c": 10.856, "alpha": 73.03, "beta": 88.05, "gamma": 79.47}, "sites": [["C", "2i", 0.0129, 0.2881, 0.1696], ["C", "2i", 0.0512, 0.4852, 0.7055], ["C", "2i", 0.0607, 0.7268, 0.6945], ["C", "2i", 0.0763, 0.2404, 0.8083], ["C", "2i", 0.0978, 0.6185, 0.643], ["C", "2i", 0.1297, 0.6866, 0.1623], ["C", "2i", 0.145, 0.5453, 0.2225], ["C", "2i", 0.1415, 0.8425, 0.613], ["C", "2i", 0.2393, 0.8194, 0.5033], ["C", "2i", 0.3514, 0.4376, 0.2202], ["H", "2i", 0.0152, 0.1952, 0.1427], ["H", "2i", 0.1044, 0.6279, 0.897], ["H", "2i", 0.1364, 0.936, 0.637], ["H", "2i", 0.2658, 0.7312, 0.1025], ["H", "2i", 0.3982, 0.3681, 0.3164], ["H", "2i", 0.5053, 0.4792, 0.176], ["O", "2i", 0.2879, 0.4071, 0.9904], ["O", "2i", 0.4831, 0.2074, 0.1628], ["S", "2i", 0.23, 0.6589, 0.4949], ["S", "2i", 0.2532, 0.3405, 0.7095], ["S", "2i", 0.3038, 0.329, 0.1251], ["Br", "2i", 0.1847, 0.0533, 0.8628], ["Br", "2i", 0.3754, 0.9387, 0.3702]], "relaxed_in": "r²SCAN+rVV10", "starting_structure": "a measured one from the Crystallography Open Database"}, "values": {"refractive_index_at_long_wavelengths": 1.92, "electronic_permittivity": 3.7, "refractive_index_at_589_nm": 2.01, "refractive_index_at_589_nm_by_polarisation": {"at 43° from a": 1.69, "at 48° from c": 2.02, "at 33° from b": 2.26}, "birefringence_at_long_wavelengths": 0.455, "birefringence_at_589_nm": 0.573, "abbe_number": 13, "onset_of_direct_absorption_at_1_per_μm_eV": 3.49, "onset_above_band_gap_eV": 0.02, "onset_of_direct_absorption_at_10_per_μm_eV": 3.53, "direct_absorption_at_589_nm_per_μm": 0, "efficiency_of_an_ideal_solar_cell_0.5_μm_thick_by_direct_absorption_percent": 1.3}, "ground_state": {"method": "r²SCAN+rVV10", "program": "dft", "energy_above_hull_meV_per_atom": 294, "magnetic_order": "none"}, "notes_on_the_results": {"notes": ["Every transition is moved up by 0.67 eV, which makes the least direct gap 3.49 eV, as in HSE06. That is also its band gap, to within 0.02 eV.", "The transition across r²SCAN+rVV10's least direct gap, at a point near k = (0.39, −0.27, 0.11), is weak: its Kane energy 2|p|²/m is 0.84 eV, as a mean over polarisations. The first transition at that point whose mean Kane energy is 1 eV or more lies 1.47 eV higher. But absorption is strong just above that gap, so the transition across the least direct gap doesn't describe the edge.", "Some polarisation reaches 1 per μm at 3.49 eV, and at 4.51 eV all of them do, a spread of 1.02 eV. The first polarisation lies at 23° from b and the last at 38° from a, 88° apart. In between, the strongest absorption falls back to 0.00 per μm, at 4.12 eV.", "Up to 10 eV, the mean ε₂, smoothed by 0.1 eV, has 5 peaks, of which the lowest in energy and the most prominent are 5.3 at 3.7 eV, 2.1 at 4.9 eV, 2.7 at 6.1 eV and 2.8 at 7.0 eV."]}, "run_times": {"this_property": ["HSE06 single point with band energies (46 atoms, 16 k-points, bands at 7 k-points): 31 s on 32 vCPUs (Intel Xeon).", "r²SCAN+rVV10 single point with independent-particle optics (46 atoms, 36 k-points, 18-point k-mesh for the optics, 223 bands, k·p interpolation between the k-points): 39 s on 16 vCPUs (AMD EPYC).", "r²SCAN+rVV10 single point with independent-particle optics (46 atoms, 36 k-points, 1 k-point for the optics, 71 empty bands): 36 s on 16 vCPUs (Intel Xeon).", "Together these used 37 vCPU-minutes."]}}